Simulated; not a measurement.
{"material": "amorphous Ge₂₇Ga₁₄Si₁₃Te₄₆", "nominal_atomic_percent": {"Ga": 14.0, "Ge": 27.0, "Si": 13.0, "Te": 46.0}, "how_its_cells_were_made": "A learned potential (a NEP) cooled 6 melts of about 100 atoms (starting temperature 1200 K) at 0.7 K/ps, under 0.3 GPa, and another, PET-MAD, annealed them. VASP, in r²SCAN+rVV10 without spin, then relaxed each glass's atoms and volume at 0 K. The melts were cooled under a load, which was chosen to bring six trial glasses near their measured densities. So fast a quench leaves more disorder than a real glass has, and the composition may really crystallise or unmix.", "cell": "Number 6 of 6. One cell's values scatter about the glass's.", "atoms_in_the_cell": {"Ga": 14, "Ge": 27, "Si": 13, "Te": 46}, "structure": {"method": "A learned potential's quench, last relaxed in r²SCAN+rVV10 by our DFT code.", "cubic_cell_side_angstrom": 14.398, "positions_angstrom": {"Ga": [[3.79, 9.79, 12.24], [13.15, 7.48, 6.9], [13.66, 3.08, 14.11], [5.85, 6.01, 3.2], [2.75, 3.8, 12.03], [10.74, 3.56, 7.39], [6.27, 7.92, 8.88], [11.75, 10.59, 8.37], [9.78, 7.51, 6.15], [10.74, 13.11, 14.03], [1.54, 6.22, 6.64], [7.44, 8.99, 0.97], [2.17, 1.36, 6.81], [6.2, 11.5, 9.88]], "Ge": [[3.67, 5.1, 6.22], [13.44, 0.08, 11.62], [6.19, 13.53, 11.25], [11.8, 1.63, 10.67], [8.58, 3.85, 10.45], [8.11, 9.56, 3.35], [7.6, 13.19, 1.3], [0.09, 1.28, 3.22], [5.57, 6.47, 7.01], [8.13, 5.35, 0.28], [3.17, 12.51, 1.97], [10.37, 0.09, 9.39], [8.64, 13.49, 10.84], [2.12, 0.65, 4.47], [8.17, 0.04, 4.75], [0.04, 8.24, 3.4], [14.14, 1.45, 7.33], [5.5, 0.23, 7.94], [9.35, 7.39, 3.78], [3.54, 11.75, 5.71], [4.14, 13.56, 4.05], [0.09, 0.77, 13.81], [9.09, 11.39, 0.34], [2.54, 0.82, 13.57], [5.95, 13.06, 13.71], [9.78, 5.79, 7.82], [12.78, 1.16, 5.21]], "Si": [[13.62, 7.61, 9.25], [6.34, 3.09, 11.27], [9.79, 9.52, 9.15], [5.35, 1.15, 10.27], [9.85, 7.24, 9.75], [0.82, 12.18, 2.33], [0.31, 9.95, 1.67], [3.6, 13.15, 14.11], [14.01, 14.03, 1.51], [11.66, 12.97, 8.02], [11.3, 8.66, 1.23], [10.16, 2.73, 12.02], [2.25, 8.78, 1.03]], "Te": [[8.05, 9.29, 7.29], [0.3, 4.5, 12.18], [13.21, 9.32, 14.15], [3.56, 3.08, 0.17], [5.9, 1.37, 5.62], [10.49, 10.69, 2.54], [13.69, 5.15, 5.8], [11.61, 13.2, 5.52], [6.06, 10.39, 13.44], [7.63, 7.13, 11.01], [11.99, 6.62, 11.0], [9.54, 7.78, 14.04], [6.57, 12.33, 3.59], [0.96, 12.55, 4.91], [7.49, 4.75, 6.95], [12.94, 3.26, 8.87], [4.78, 5.07, 11.08], [14.03, 13.67, 8.85], [2.82, 1.27, 10.96], [4.03, 10.06, 2.3], [1.86, 6.69, 2.38], [4.22, 4.08, 3.89], [3.12, 13.43, 7.88], [9.11, 0.6, 13.04], [2.18, 11.86, 12.5], [14.01, 10.06, 9.58], [12.15, 12.3, 12.0], [8.15, 1.17, 2.26], [1.5, 6.55, 9.29], [7.03, 12.54, 7.63], [11.11, 3.83, 14.07], [8.39, 5.04, 3.02], [11.56, 14.34, 1.78], [8.81, 1.93, 8.39], [8.58, 10.74, 11.06], [11.67, 9.4, 5.93], [5.77, 6.75, 0.67], [12.01, 6.88, 2.89], [0.19, 3.61, 2.12], [6.17, 2.34, 13.77], [4.35, 9.67, 9.59], [10.8, 2.8, 4.88], [5.58, 8.01, 4.86], [2.44, 7.79, 13.1], [3.45, 3.23, 8.02], [0.99, 8.76, 5.82]]}}, "density": {"method": "The volume that VASP's r²SCAN+rVV10 gave after the learned potential's quench.", "known_error": "It was about 4% under the measured density in 32 chalcogenide glasses and films.", "g_per_cm3": 5.1}, "thermal_conductivity": {"method": "Calculated by the harmonic theory of Allen and Feldman, in r²SCAN+rVV10 without spin, by our plane-wave PAW DFT code. That relaxed the cell's atoms again at its volume, to 0.003 eV/Å, and found its force constants by perturbation theory, at 420 eV and Γ. They were interpolated to 4×4×4 wavevectors, with the long-ranged forces of the Born charges. A mode's diffusivity sums its couplings to the others by the heat flux, and we gave that sum's delta function a Gaussian's standard deviation of 0.4 meV, which is four spacings of the lower half of the modes. The modes have Bose–Einstein statistics, and the structure is frozen at every temperature. Anharmonicity, the long free paths of sound waves, any electrons' heat and a film's interfaces are left out.", "known_error": "It usually reads low, and it failed its check on changes. For about 35 chalcogenide glasses and films at room temperature, it gave a median of about 0.75 of the measured value, and 0.6 to 1.15 for eight in ten. Most bulk selenides read about 0.7, as did Ge₂Sb₂Te₅, the best-measured film, while one laboratory's films and two Te-rich glasses mostly read high. It followed the changes among bulk Ge–Ga–Se glasses, but among like tellurides it did worse than assuming none. Other temperatures are unchecked, and many such glasses soften or crystallise below 600 K.", "at_300_k_w_per_m_k": 0.155, "along_x_y_and_z_at_300_k_w_per_m_k": [0.178, 0.137, 0.15], "by_temperature_w_per_m_k": {"100 K": 0.141, "150 K": 0.149, "200 K": 0.152, "250 K": 0.154, "300 K": 0.155, "400 K": 0.156, "500 K": 0.156, "600 K": 0.157}}, "dielectric_response": {"method": "Perturbation theory in r²SCAN+rVV10 by our DFT code, on one shifted k-point, with the ions' part from the harmonic modes at Γ. One soft mode can dominate that part in a cell.", "known_error": "These weren't checked against measurements, and defect levels in a quenched cell's gap can inflate them. In 99 chalcogenide cells the electronic constant was a median 6% above that of a method in VASP, and the static one 9%. In this cell, the program warned that the k-points may be too few for this response.", "electronic_dielectric_constant": 14.6, "static_dielectric_constant": 20.9, "mean_born_charges_e": {"Ga": 2.06, "Ge": 1.11, "Si": 0.96, "Te": -1.55}}, "run_times": ["r²SCAN+rVV10 relaxation, perturbation theory with a field and Allen–Feldman sums in our DFT code (100 atoms): 2,873 s on 16 vCPUs (AMD EPYC)."]}